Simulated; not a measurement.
{"formula": "GaS", "space_group": "P6_3/mmc", "property": "doping limits", "method": {"name": "r²SCAN+rVV10 supercells of the charged native defects, at one k-point, corrected for their size, and set against HSE06's band edges", "program": "VASP 6.6.1, with our DFT code for the band edges and the permittivity, and pydefect 0.10.1 for the correction", "known_error": "Where two crystals' limits differed by 0.75 eV or more, the one with the lower value had reached the higher measured carrier density in 26 of 26 p-type pairs, mostly against three oxides, and 36 of 47 n-type ones, and in wide gaps the limits can be too hopeful by 0.7 eV or more."}, "notes": ["The limits are from vacancies of Ga and S; the vacancy of a whole Ga₂ group; interstitial Ga and S; the antisites Ga on S and S on Ga. Net charges are in brackets, with any spin. The elements' usual charges are no guide here, so each is taken with its electrons paired at growing charges of both signs, up to one that is too great for it, and beyond 4 only as far as its ions' full charges lead. Unpaired electrons are tried where one of those states has a level for them. A listed state needn't be the defect's stable one anywhere in the gap, and at a high charge may include carriers that the host traps beside it. A defect that rebuilds its bonds in a way that wasn't calculated may cost less, which would make a limit too hopeful. No group was calculated as an interstitial. The supercell has 56 atoms, and its images lie 9.5 Å apart. There, at one mean-value k-point, away from Γ, VASP relaxed 90 defect structures with PBEsol, and then, with r²SCAN+rVV10, each defect's best at each charge that it held. A relaxation stops, often at its first step in the second functional, once it is predicted to gain under 4 meV more in the first or 8 meV in the second, and that gain is counted. One that runs out of steps may have up to 50 meV left. The size correction (after Kumagai and Oba) uses a static permittivity of 5.3 to 9.4 by axis.", "A limit is the Fermi level at which the first of these native defects costs nothing, and says nothing of whether a dopant dissolves or is shallow.", "The remaining notes are on the crystal's structure and ground state.", "The gap in r²SCAN+rVV10 is typically 20 to 30% too narrow, by our tests."], "values": {"host_band_gap_eV": 2.33, "p_type_limit_above_valence_band_eV": -0.12, "n_type_limit_below_conduction_band_eV": -0.39, "growth_for_these_limits": "the best for each doping"}, "structure": {"cell": {"a": 3.579, "c": 15.566}, "sites": [["Ga", "4f", "1/3", "2/3", 0.1717], ["S", "4f", "1/3", "2/3", 0.6029]], "relaxed_in": "r²SCAN+rVV10", "starting_structure": "a measured one from the Crystallography Open Database"}, "ground_state": {"method": "r²SCAN+rVV10", "program": "our DFT code", "energy_above_hull_meV_per_atom": 0, "magnetic_order": "none"}, "notes_on_the_results": {"notes": ["Aligned by the mean electrostatic potential, HSE06's valence-band top lies 0.29 eV below r²SCAN+rVV10's, and its conduction-band bottom 0.17 eV above r²SCAN+rVV10's, whose gap is 1.87 eV with the supercell's settings. The chemical potentials are bounded by the crystal's competing phases, calculated in our DFT code with r²SCAN+rVV10 at 0 K. Any lower form of its own formula is ignored.", "p-type limit: −0.12 eV, counted from the valence-band top into the gap, and so inside the band. Only with the Fermi level there would interstitial Ga (3+) cost nothing. By HSE06's edges that is too near the edge to tell whether p-type doping is hindered. This is in the growth that favours p-type doping most, with chemical potentials, counted from the elements at 0 K, of −0.61 eV for Ga and −0.94 eV for S, in equilibrium with solid Ga₇S₁₀ (structure by analogy). The limit depends on how stable solid Ga₇S₁₀ really is, for which only a predicted structure was used.", "In that growth, with the Fermi level at the valence-band top, the formation energies, in the order in which the donors would pin it, are 0.35 eV for interstitial Ga (3+), 0.60 eV for interstitial Ga (2+, spin 1/2), 1.21 eV for interstitial S (2+), 2.05 eV for Ga on S (3+), 0.94 eV for interstitial Ga (+), 2.48 eV for Ga on S (2+, spin 1/2), 5.20 eV for interstitial S (4+), 2.94 eV for the S vacancy (2+), 2.07 eV for interstitial S (+, spin 1/2), 2.45 eV for the S vacancy (+, spin 1/2), 2.85 eV for Ga on S (+), 3.27 eV for the Ga vacancy (+, spin 1), 3.50 eV for S on Ga (+) and 6.20 eV for the Ga₂ vacancy (+, spin 1/2). Where a defect costs more at a greater charge, by these energies it never takes that charge with the Fermi level in the gap. For interstitial S (3+) there is only a rough estimate from PBEsol, by which it would pin the Fermi level later. Interstitial Ga (3+) has 6 S at 2.57 to 2.60 Å.", "n-type limit: −0.39 eV, counted from the conduction-band bottom into the gap, and so inside the band. Only with the Fermi level there would the Ga vacancy (3−) and Ga on S (3−) cost nothing. This is in the growth that favours n-type doping most, with chemical potentials, counted from the elements at 0 K, of −0.19 eV for Ga and −1.36 eV for S.", "In that growth, with the Fermi level at the conduction-band bottom, the formation energies, in the order in which the acceptors would pin it, are 1.17 eV for the Ga vacancy (3−), 1.17 eV for Ga on S (3−), 0.97 eV for the S vacancy (2−), 2.38 eV for the Ga₂ vacancy (4−), 1.42 eV for Ga on S (2−, spin 1/2), 1.44 eV for the Ga vacancy (2−, spin 1/2), 2.16 eV for S on Ga (3−), 2.80 eV for the Ga₂ vacancy (3−, spin 1/2), 2.18 eV for interstitial S (2−), 1.15 eV for the S vacancy (−, spin 1/2), 2.39 eV for S on Ga (2−, spin 1/2), 4.04 eV for interstitial Ga (3−), 1.38 eV for the Ga vacancy (−), 2.89 eV for the Ga₂ vacancy (2−), 1.52 eV for Ga on S (−), 2.32 eV for interstitial S (−, spin 1/2), 2.65 eV for S on Ga (−), 3.01 eV for interstitial Ga (−) and 4.23 eV for the Ga₂ vacancy (−, spin 1/2). Where a defect costs more at a greater charge, by these energies it never takes that charge with the Fermi level in the gap. Around the Ga vacancy (3−), its 3 nearest S (at first 2.33 Å away) move about 0.05 Å outwards, and its nearest Ga (at first 2.44 Å away) moves about 0.6 Å inwards.", "The Ga vacancy (3+), the Ga vacancy (2+), the S vacancy (4+), the S vacancy (3+), the Ga₂ vacancy (2+), Ga on S (5+), Ga on S (4+), S on Ga (3+) and S on Ga (2+) are left out, since each doesn't hold that charge here, and takes electrons from the valence band or from distant atoms. The S vacancy (4−), the S vacancy (3−), the Ga₂ vacancy (6−), the Ga₂ vacancy (5−), interstitial Ga (2−), interstitial S (4−), interstitial S (3−), S on Ga (5−) and S on Ga (4−) are left out, since each doesn't hold that charge here, and gives electrons to the conduction band or to distant atoms. Whether a defect holds a charge was tested only in PBEsol or r²SCAN, so a state that is left out might be held with the Fermi level between r²SCAN's band edge and HSE06's. Both limits lie beyond r²SCAN's own band edges, so such a state could pin the Fermi level sooner. A hole or an electron in a wide orbital that is made of a band's own states is taken to move with that band's edge from r²SCAN to HSE06. The formation energies above include that change, which is 0.29 eV for the Ga vacancy (+, spin 1), 0.57 eV for the S vacancy (2+), 0.29 eV for the S vacancy (+, spin 1/2), 0.29 eV for the Ga₂ vacancy (+, spin 1/2), 0.57 eV for interstitial S (4+) and 0.34 eV for interstitial Ga (−)."]}, "run_times": {"this_property": ["Our DFT code, r²SCAN single point, 2 runs (8 atoms): 5 s (98 k-points) and 7 s (363 k-points) on 4 vCPUs (AMD EPYC).", "Our DFT code, r²SCAN single point with band energies, 3 runs (8 atoms): from 6 s (98 k-points, bands at 8 k-points) to 8 s (98 k-points, bands at 53 k-points) on 4 vCPUs (AMD EPYC), summing to 21 s.", "Our DFT code, HSE06 single point with band energies (8 atoms, 98 k-points, bands at 2 k-points): 27 s on 16 vCPUs (AMD EPYC).", "Our DFT code, r²SCAN DFPT Γ-point phonons, permittivity and Born charges with their ground state (8 atoms, 128 k-points, further k-points of its own for the field's response): 23 s on 16 vCPUs (AMD EPYC).", "pydefect, finite-size charge corrections, 124 runs: 2 to 3 s each on 4 vCPUs, summing to 4.6 min.", "Its runs, timed or not, include those on the perfect crystal, and any on an element, but not those behind its hull of competing phases."]}}